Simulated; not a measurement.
{"formula": "Cs3Pb2(CO3)3I", "space_group": "C2/m", "property": "lattice thermal conductivity", "of": {"temperature_K": 300}, "method": {"name": "the phonons' Boltzmann equation with three-phonon, four-phonon and isotope scattering, and wave-like tunnelling between branches, on forces from r²SCAN", "program": "The DFT code, phono3py 4.13 and FourPhonon 1.3, with our own scripts for the force constants", "known_error": "In our tests near 300 K, some in PBEsol, crystals that were too anharmonic for this method or had imaginary modes came out at 0.3 to 4 times the measured value."}, "notes": ["The crystal is taken as perfectly ordered, and any mixing of its elements on one kind of site, as in a solid solution, would usually lower the conductivity, and greatly if their masses differ widely.", "An element's sites are numbered in the order in which the structure lists them.", "Wavevectors q are in the reciprocal axes of the conventional cell.", "The vibrations are calculated without spin–orbit coupling, which can shift them with such heavy atoms.", "The remaining notes are on the crystal's structure and ground state.", "The gap in r²SCAN is typically 20 to 30% too narrow, by our tests.", "With spin–orbit coupling a gap in r²SCAN is usually too narrow, so it needn't be nearer the real one than the gap without."], "caution": "Some of these results are doubtful; see the notes after them.", "values": {"conductivity_W_per_m_K": null}, "structure": {"cell": {"a": 24.953, "b": 5.428, "c": 12.909, "beta": 114.35}, "sites": [["Cs", "4i", 0.0178, 0, 0.1978], ["Cs", "4i", 0.207, 0, 0.8393], ["Cs", "4i", 0.2227, 0, 0.3576], ["Pb", "4i", 0.3956, 0, 0.9621], ["Pb", "4i", 0.4036, 0, 0.5231], ["C", "4i", 0.1458, 0, 0.5417], ["C", "4i", 0.1504, 0, 0.0471], ["C", "4i", 0.362, 0, 0.7121], ["O", "4i", 0.1024, 0, 0.062], ["O", "4i", 0.104, 0, 0.4414], ["O", "4i", 0.3312, 0, 0.7722], ["O", "4i", 0.3336, 0, 0.6028], ["O", "4i", 0.418, 0, 0.7595], ["O", "8j", 0.1669, 0.2055, 0.5927], ["O", "8j", 0.1746, 0.2052, 0.0392], ["I", "4i", 0.4234, 0, 0.2594]], "relaxed_in": "r²SCAN", "starting_structure": "a calculated one from the Materials Cloud three-dimensional crystals database, as copied in the data set Massive Atomic Diversity"}, "ground_state": {"method": "r²SCAN", "program": "dft", "energy_above_hull_meV_per_atom": 0, "magnetic_order": "none"}, "notes_on_the_results": {"notes": ["The conductivity isn't settled, since the calculation gives its phonons a mean width of 18.2% of their frequencies, counting none as over 100%, which is too wide for the method, whose limit is 8%. That width may be the method's error, since the crystal has stiff bonds, with phonons up to 1489 cm⁻¹, and where such bonds swing, as in a molecular ion, this method can overstate four-phonon scattering. Without four-phonon scattering, whose calculated rates are unsure once they are so high, the mean width would be 5.6%. The fitted force constants give no imaginary phonon.", "The mesh of phonons is too coarse for it. The solution itself came to 0.40 W/(m K), as a mean over directions. That and the figures below may be far off, and count as no values. In our tests, crystals that were too anharmonic mostly came out at 0.4 to 0.9 times their measured conductivities, but CuI at 4 times. The force constants were fitted to the forces in 70 randomly displaced supercells, with Born charges found by perturbation theory with r²SCAN.", "By direction, the solution came to 0.31 W/(m K) along a, 0.55 along b and 0.35 along c.", "The heat capacity is 1.35 MJ/(m³ K). In displacements as large as classical thermal motion's, the cubic forces are 14% of the harmonic ones. The strongest bonds set that figure, which says little of a loosely held atom. Over all the modes, most of which carry little heat, the phonons' widths are on average 18.2% of their frequencies, and would be 5.6% without four-phonon scattering. Four-phonon collisions make 42% of the scattering of those that carry the heat.", "Half of the heat is carried by phonons below 27 cm⁻¹, and nine tenths below 164, in a spectrum that reaches 1489 and whose widest gap runs from 312 to 689. Half is carried by free paths of over 2.5 nm, in modes that hold 1.5% of the heat capacity. Half is carried by phonons that are faster than 1.1 km/s, and half by those that live longer than 2.5 ps. These medians follow whichever modes still carry the heat, so more scattering can raise them.", "By frequency, in steps of 25 cm⁻¹ from zero, the shares of the heat are 46, 31, 5, 2, 1, 2, 5, 1 and 1%, with 5% above 225. By branch, counted from the lowest at each wavevector, the first 6 carry 19, 19, 6, 9, 5 and 2%, and the other 102 together 39%.", "These are the 8 modes with the largest shares of the heat on this mesh of 126 wavevectors, each with its number of equivalent wavevectors, its frequency, speed and lifetime, and their joint share: branch 1 at q = (1/3, 1/7, 0), ×4, 12 cm⁻¹, 1.3 km/s, 11 ps, 3.5%; branch 3 at q = (1/3, 0, 0), ×2, 10 cm⁻¹, 2.0 km/s, 14 ps, 3.1%; branch 2 at q = (0, 0, 1/3), ×2, 11 cm⁻¹, 1.1 km/s, 21 ps, 3.1%; branch 4 at q = (1/3, 1/7, 0), ×4, 27 cm⁻¹, 2.0 km/s, 3.3 ps, 2.8%; branch 1 at q = (0, 1/7, 0), ×2, 12 cm⁻¹, 1.3 km/s, 11 ps, 2.5%; branch 2 at q = (1/3, 0, −1/3), ×2, 10 cm⁻¹, 1.1 km/s, 15 ps, 2.5%; branch 4 at q = (0, 1/7, 0), ×2, 26 cm⁻¹, 2.2 km/s, 3.8 ps, 2.5%; branch 2 at q = (1/3, 1/7, 0), ×4, 13 cm⁻¹, 1.3 km/s, 6.6 ps, 2.3%. The modes nearest Γ also stand for the longer waves that the mesh misses, so their shares, and those of the lowest frequencies, depend on the mesh. The four-phonon rates are sampled at random, so the lifetime and share of a mode that is scattered mostly that way can be far off.", "It would be 35% higher without four-phonon scattering, the same with one isotope of each element, and the same by relaxation times, which treat every collision as resisting the flow. Tunnelling between modes gives 65% of it, or 0.26 W/(m K), which is left out of the shares of the heat above. Our own correction for the longest sound waves, which phono3py's mesh samples poorly, gives 5% of the conductivity. In grains of 100 nm, whose walls scatter every phonon, it is 0.39 W/(m K), or 98% as much. That includes 0.26 W/(m K) of tunnelling, which was calculated again with the walls' scattering added to the modes' widths. Of the heat in those grains, tunnelling aside, half is carried below 27 cm⁻¹ and nine tenths below 167, and the lowest three branches carry 42%. With tunnelling, the conductivity within such a grain is 0.30 W/(m K) along a, 0.54 along b and 0.34 along c. Tunnelling isn't calculated again for the mean values without four-phonon scattering and with one isotope of each element, but is held at 0.26 W/(m K).", "By the fitted force constants, the lowest optical mode at Γ is 23 cm⁻¹, moving the atoms mostly along c, with 52% of its kinetic energy on Pb (27% on Pb2 and 24% on Pb1), 21% on Cs (11% on Cs1), 12% on I and 12% on O; and the lowest mode of the waves that double the cell, at the zone-boundary point q = (1, 0, 0), is 12 cm⁻¹, moving the atoms mostly along c, with 39% of its kinetic energy on Pb (20% on Pb2 and 19% on Pb1), 33% on Cs (18% on Cs3 and 12% on Cs2), 14% on O and 11% on I. Under 40 cm⁻¹ the fit can be off by tens of cm⁻¹, and can hide a weak instability. A mode can be low because its atoms are heavy, so these shares needn't show which atom is held most loosely.", "At 300 K its phonons are strongly damped. Heat then also shifts their frequencies, which is left out, and can change the value by a third or more. The widths and the four-phonon share may be too high, and the conductivity too low, since the crystal has stiff bonds, with phonons up to 1489 cm⁻¹, and where such bonds swing, as in a molecular ion, this method can overstate four-phonon scattering.", "A separate calculation of its harmonic spectrum, by frozen waves, found no imaginary mode at its own wavevectors.", "The remaining notes are on the crystal's structure and ground state.", "The ground state's band edges weren't searched for again with spin–orbit coupling, so its gap with that may be too wide."]}, "run_times": {"this_property": ["Drawing of randomly displaced supercells: 3 s on 4 vCPUs (AMD EPYC).", "r²SCAN single point, 74 runs: from 7 s (108 atoms, 1 k-point) to 87 s (144 atoms, 3 k-points) on 16 vCPUs, summing to 34 min.", "r²SCAN DFPT permittivity and Born charges with their ground state (36 atoms, 15 k-points, further k-points of its own for the field's response): 2.4 min on 16 vCPUs (Intel Xeon).", "phono3py and FourPhonon, phonon Boltzmann transport with three-phonon scattering and randomly sampled four-phonon processes, after a fit of force constants to given forces (36 atoms, 126 three-phonon q-points): 12 min on 16 vCPUs (AMD EPYC).", "Together these used 13 vCPU-hours."]}}